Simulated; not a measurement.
{"title": "BH₂* + H* → BH* + H₂(g), at the two atoms of one dimer (Si–BH₂ and Si–H) on otherwise H-covered Si(001)-2×1", "sort": "elimination from an adsorbed fragment", "process": "epitaxy on Si from the vapour, or its doping, pretreatment or contamination", "equation": "BH₂* + H* → BH* + H₂(g)", "surface": "H-covered Si(001)-2×1: rows of dimers, eight to a cell. Each dangling bond bears H, except at the reacting site. The site is the two atoms of one dimer (Si and Si), of which the first bears BH₂ and the second H. In the equation, * marks a group on the surface.", "series": [{"series": "elimination from an adsorbed fragment, as the reaction changes (crystal: Si; face: (001)-2×1; cover of the other sites: H; site: the two atoms of one dimer)", "what_changes": "the reaction", "here": "BH₂* + H* → BH* + H₂(g), at the two atoms of one dimer (Si–BH₂ and Si–H)"}, {"series": "elimination from an adsorbed fragment, as the crystal changes (reaction: BH₂* + H* → BH* + H₂(g); face: (001)-2×1; cover of the other sites: H; site: the two atoms of one dimer)", "what_changes": "the crystal", "here": "Si, at the two atoms of one dimer (Si–BH₂ and Si–H)"}, {"series": "elimination from an adsorbed fragment, as the face changes (reaction: BH₂* + H* → BH* + H₂(g); crystal: Si; cover of the other sites: H)", "what_changes": "the face", "here": "(001)-2×1, at the two atoms of one dimer (Si–BH₂ and Si–H)"}, {"series": "elimination from an adsorbed fragment, as the site changes (reaction: BH₂* + H* → BH* + H₂(g); crystal: Si; face: (001)-2×1; cover of the other sites: H)", "what_changes": "the site", "here": "at the two atoms of one dimer (Si–BH₂ and Si–H)"}, {"series": "elimination from an adsorbed fragment, as the site's atoms change (reaction: BH₂* + H* → BH* + H₂(g); crystal: Si; face: (001)-2×1; cover of the other sites: H; site: the two atoms of one dimer)", "what_changes": "the site's atoms", "here": "at the two atoms of one dimer (Si–BH₂ and Si–H)"}], "method": {"slab": "The slab has 7 atomic layers, and was built at the bulk's r²SCAN+rVV10 lattice constants. Its lowest two layers are held, as is the underside's ending of H. The top's reconstruction and cover were chosen, and weren't tested against others. For this record DFT relaxed all but the 64 held atoms of the slab's 162 (BSi₁₁₂H₄₉), in a periodic cell of 15.37 by 15.37 Å at 90° (2.36 nm²) that is 27.5 Å high.", "dft": "Plane-wave PAW DFT in our DFT code, with a cutoff of 510 eV (around which the plane waves fade out), the single k-point (0.25, 0.25), Gaussian smearing of 0.02 eV and a dipole correction. Each gas is one molecule in a box, at the same cutoff. Structures were converged on r²SCAN+rVV10's own forces, to 0.03 eV/Å unless a doubt says otherwise, by our optimiser, in which a learned potential only chooses the next point. Each energy is then a single point with a search for lower electronic states, magnetic ones included. The values in HSE06-D3(BJ), rev-vdW-DF2, RPBE and ωB97M-V are such single points on r²SCAN+rVV10's structures, and not those methods' own minima or saddles. RPBE has no dispersion term, so can put a state that dispersion binds, as it does a large adsorbed molecule, far too high.", "search": "Paths were searched with the potential PET-MAD (PET-MAD-S 1.6, learned from r²SCAN without spin), with D3(BJ) added. From 4 choices of reacting atoms it relaxed 110 poses with the bonds half made, tried to climb from 9 of them to saddles, and drove the bonds from 26 other starts, and found 3 paths, repeats included. The choices were of these sorts: the group's H leaves with the other site's H; the group's H leaves with the other site's H, and its B atom bonds to that site. 2 of the lowest paths were then tried in DFT. The record gives one that runs downhill from the gas if there is one, and otherwise the lowest, preferring those without side reactions. Each saddle has a negative curvature in DFT, and was followed down on both sides. A lower path, or another reaction altogether, may exist.", "zero_point_terms": "They are harmonic, from the vibrations of 9 atoms at and around the reacting bonds, with all the others held. Each is for r²SCAN+rVV10's own states, and needn't suit a method whose value is between others."}, "known_errors": ["This sort of step hasn't been checked against measurements. Where 17 of our saddles' energies from the gas were set against experiments, mostly for small molecules on silicon and metals, r²SCAN+rVV10 was off by 0.38 eV on average (70% of their mean size), and too low in 16. On the same structures the error was 0.30 eV (55%) in rev-vdW-DF2, 0.28 eV (51%) in RPBE.", "In 94 random steps of this kind, a second search with two to four times the tries found a path more than 0.1 eV lower, or one with no barrier, in 6, where barriers averaged 1.0 eV. Six slower ones hadn't ended, and neither search can find a mechanism that wasn't among its routes.", "On our structures, mostly of non-metals, VASP's single points repeated 133 of r²SCAN+rVV10's barriers to 0.008 eV on average (1% of their mean size), and 159 reaction energies to 0.012 eV (1%). A finer k-mesh moved such values by under 0.01 eV on average (under 1%), and by 0.17 eV at most.", "Energies are electronic ones, extrapolated to no smearing, with no zero-point, thermal or entropy terms and no spin–orbit coupling. They hold for this slab and coverage, and the slab's size wasn't varied for this case."], "doubts": ["Some of these results are doubtful; see the notes after them."], "reacting_bonds": {"site_and_mechanism": "the group's H leaves with the other site's H", "bonds_to_form": ["H162–H159"], "bonds_to_break": ["B160–H162", "Si12–H159"]}, "outcome": "One saddle was found on the path.", "values": [{"quantity": "barrier", "definition": "The energy of the saddle less that of the surface before the step.", "eV": {"r²SCAN+rVV10": 2.72, "HSE06-D3(BJ)": 2.77, "rev-vdW-DF2": 2.52, "RPBE": 2.57, "ωB97M-V": 3.15}, "agreement": "The slab's 4 methods with dispersion span 0.63 eV, or 23% of r²SCAN+rVV10's value.", "zero_point_term_to_add_eV": {"r²SCAN+rVV10": -0.13}}, {"quantity": "reverse barrier", "definition": "The energy of the saddle less that of the path's end.", "eV": {"r²SCAN+rVV10": 0.52, "HSE06-D3(BJ)": 0.56, "rev-vdW-DF2": 0.58, "RPBE": 0.66, "ωB97M-V": 0.82}, "agreement": "The slab's 4 methods with dispersion span 0.30 eV, or 58% of r²SCAN+rVV10's value.", "zero_point_term_to_add_eV": {"r²SCAN+rVV10": 0.02}}, {"quantity": "reaction energy", "definition": "The energy of the products apart less that of the surface before the step. It's negative where the step releases energy. The surface after was relaxed from this path's end, and may not be in its lowest form.", "eV": {"r²SCAN+rVV10": 2.23, "HSE06-D3(BJ)": 2.28, "rev-vdW-DF2": 1.99, "RPBE": 1.89, "ωB97M-V": 2.39}, "agreement": "The slab's 4 methods with dispersion agree on the sign, and span 0.40 eV, or 18% of r²SCAN+rVV10's value. RPBE, without dispersion, has the same sign as r²SCAN+rVV10.", "zero_point_term_to_add_eV": {"r²SCAN+rVV10": -0.19}}, {"quantity": "reaction energy to the lowest product found", "definition": "The same equation's energy, to the lowest product of a separate search over sites and conformers, which a learned potential proposed and DFT relaxed. No path to that product was calculated. This case's series take this value. Its route or site, before it relaxed: the group's H leaves with the other site's H, and its B atom bonds to that site. In it Si12 is bonded to B160, Si28, Si24 and Si11; B160 is bonded to H162, Si11 and Si12.", "eV": {"r²SCAN+rVV10": 1.58, "HSE06-D3(BJ)": 1.7, "rev-vdW-DF2": 1.43, "RPBE": 1.3, "ωB97M-V": 1.77}, "agreement": "The slab's 4 methods with dispersion agree on the sign, and span 0.34 eV, or 22% of r²SCAN+rVV10's value. RPBE, without dispersion, has the same sign as r²SCAN+rVV10."}, {"quantity": "reaction energy before anything leaves", "definition": "The energy of the path's end less that of the surface before the step.", "eV": {"r²SCAN+rVV10": 2.2, "HSE06-D3(BJ)": 2.22, "rev-vdW-DF2": 1.94, "RPBE": 1.91, "ωB97M-V": 2.33}, "agreement": "The slab's 4 methods with dispersion agree on the sign, and span 0.39 eV, or 18% of r²SCAN+rVV10's value. RPBE, without dispersion, has the same sign as r²SCAN+rVV10.", "zero_point_term_to_add_eV": {"r²SCAN+rVV10": -0.14}}, {"quantity": "desorption energy of what leaves", "definition": "The energy of the products apart less that of the path's end. It includes the surface's relaxation afterwards, and no barrier to it was searched for.", "eV": {"r²SCAN+rVV10": 0.04, "HSE06-D3(BJ)": 0.06, "rev-vdW-DF2": 0.05, "RPBE": -0.02, "ωB97M-V": 0.06}, "agreement": "The slab's 4 methods with dispersion agree on the sign, and span 0.02 eV.", "zero_point_term_to_add_eV": {"r²SCAN+rVV10": -0.05}}], "rate_constants": {"about": "log₁₀ of rates in s⁻¹ over one saddle at one site, by harmonic transition-state theory. Each takes its method's energies, and r²SCAN+rVV10's quantum vibrations of the atoms that the zero-point terms cover, with those under 50 cm⁻¹ raised to that. The spread is that of the methods with dispersion. It isn't the whole error, since tunnelling, other paths, anharmonic motion and the other atoms' entropy are left out. None is given where a barrier is too low for the theory, or from a molecule that the method binds by under 3kT. They haven't been checked against measurements, and aren't rates of growth or etching.", "tables": [{"of": "From the surface before the step over the saddle.", "rates": [{"celsius": 400, "log10_per_second": {"r²SCAN+rVV10": -6.6, "HSE06-D3(BJ)": -7.0, "rev-vdW-DF2": -5.1, "RPBE": -5.5, "ωB97M-V": -9.8}, "spread_in_decades": 4.7}, {"celsius": 600, "log10_per_second": {"r²SCAN+rVV10": -2.0, "HSE06-D3(BJ)": -2.4, "rev-vdW-DF2": -0.9, "RPBE": -1.2, "ωB97M-V": -4.5}, "spread_in_decades": 3.6}, {"celsius": 800, "log10_per_second": {"r²SCAN+rVV10": 0.8, "HSE06-D3(BJ)": 0.6, "rev-vdW-DF2": 1.8, "RPBE": 1.5, "ωB97M-V": -1.2}, "spread_in_decades": 3.0}, {"celsius": 1000, "log10_per_second": {"r²SCAN+rVV10": 2.8, "HSE06-D3(BJ)": 2.6, "rev-vdW-DF2": 3.6, "RPBE": 3.4, "ωB97M-V": 1.1}, "spread_in_decades": 2.5}]}]}, "notes": ["HSE06-D3(BJ)'s values are less sure, since the program warned of the path's end and the surface after the step (dispersion reference change)."], "states": {"about": "All of these are r²SCAN+rVV10's, unless a key names another method. An atom's number is its place in the cell, and a bonded neighbour is any atom within about 1.3 times the sum of the covalent radii, which at a saddle can be a mere contact. Energies count from the surface before the step, with any arriving gas far away. An imaginary wavenumber is from DFT's curvature along a direction that the optimiser's model gave, so its size is a lower limit. Stiff vibrations are the harmonic ones above 1300 cm⁻¹, of the atoms around the reacting bonds alone. Bader's charges are left out where their basins were doubtful, and on a slab with covalent bonds between like atoms, where their signs can mislead. Löwdin's are on another scale, and are too positive by the electrons that their orbitals miss, as their mean shows. A slab's gap and edges are those of the whole thin slab at its k-points, surface states and underside included, so they aren't the material's own. Those points omit Γ, so they can overstate even the slab's gap, and serve only to compare states. Where a molecule has no bound empty level, its LUMO is a state of its box. The dipole is the whole cell's, and is positive where its positive end is on top.", "in_order": [{"state": "the surface before the step", "is": "a minimum", "energy_eV": 0.0, "lengths_Å": {"H162–H159": 4.07, "B160–H162": 1.19, "Si12–H159": 1.49}, "stiff_vibrations_per_cm": [2160, 2546, 2655], "bonded_neighbours_Å": {"Si12": "H159 1.49, Si24 2.35, Si28 2.36, Si11 2.39", "H159": "Si12 1.49", "B160": "H162 1.19, H161 1.20, Si11 1.92, Si27 2.44", "H162": "B160 1.19"}, "loewdin_charges_e": {"Si12": 0.15, "H159": -0.04, "B160": -0.41, "H162": 0.07, "mean of all atoms": 0.04}, "gap_eV": {"r²SCAN+rVV10": 1.88, "HSE06-D3(BJ)": 2.34}, "band_edges_from_the_vacuum_eV": {"r²SCAN+rVV10": {"highest_filled": -5.43, "lowest_empty": -3.54}, "HSE06-D3(BJ)": {"highest_filled": -5.68, "lowest_empty": -3.33}}, "dipole_e_Å": 0.12}, {"state": "the path's start", "is": "a minimum", "energy_eV": 0.0, "lengths_Å": {"H162–H159": 4.03, "B160–H162": 1.19, "Si12–H159": 1.49}}, {"state": "the saddle", "is": "a saddle", "energy_eV": 2.72, "lengths_Å": {"H162–H159": 0.85, "B160–H162": 1.79, "Si12–H159": 2.13}, "angles_deg": {"B160–H162–H159": 139, "Si12–H159–H162": 125}, "imaginary_wavenumber_per_cm": 475, "stiff_vibrations_per_cm": [2565, 2697], "bonded_neighbours_Å": {"Si12": "Si11 2.34, Si28 2.37, Si24 2.38", "H159": "H162 0.85", "B160": "H161 1.18, Si11 1.88, Si27 2.13", "H162": "H159 0.85"}, "loewdin_charges_e": {"Si12": -0.1, "H159": 0.05, "B160": -0.39, "H162": 0.03, "mean of all atoms": 0.04}, "gap_eV": {"r²SCAN+rVV10": 1.39, "HSE06-D3(BJ)": 1.76}, "dipole_e_Å": 0.13}, {"state": "the path's end", "is": "a minimum", "energy_eV": 2.2, "lengths_Å": {"H162–H159": 0.74, "B160–H162": 3.44, "Si12–H159": 3.65}, "stiff_vibrations_per_cm": [2664, 4396], "bonded_neighbours_Å": {"Si12": "Si11 2.31, Si24 2.37, Si28 2.40", "H159": "H162 0.74", "B160": "H161 1.19, Si11 1.89, Si27 2.01", "H162": "H159 0.74"}, "loewdin_charges_e": {"Si12": -0.16, "H159": 0.04, "B160": -0.37, "H162": 0.03, "mean of all atoms": 0.04}, "gap_eV": {"r²SCAN+rVV10": 1.42, "HSE06-D3(BJ)": 1.84}, "dipole_e_Å": 0.14}, {"state": "the surface after the step", "is": "a minimum", "stiff_vibrations_per_cm": [2665], "bonded_neighbours_Å": {"Si12": "Si11 2.31, Si24 2.37, Si28 2.40", "B160": "H161 1.19, Si11 1.89, Si27 2.01"}, "loewdin_charges_e": {"Si12": -0.15, "B160": -0.37, "mean of all atoms": 0.04}, "gap_eV": {"r²SCAN+rVV10": 1.41, "HSE06-D3(BJ)": 1.82}, "band_edges_from_the_vacuum_eV": {"r²SCAN+rVV10": {"highest_filled": -5.23, "lowest_empty": -3.83}, "HSE06-D3(BJ)": {"highest_filled": -5.44, "lowest_empty": -3.61}}, "dipole_e_Å": 0.13}, {"state": "the leaving gas", "is": "a molecule of H₂", "lengths_Å": {"H162–H159": 0.74}, "stiff_vibrations_per_cm": [4432], "bonded_neighbours_Å": {"H159": "H162 0.74", "H162": "H159 0.74"}, "loewdin_charges_e": {"H159": 0.04, "H162": 0.04, "mean of all atoms": 0.04}, "homo_lumo_gap_eV": {"r²SCAN+rVV10": 10.91, "HSE06-D3(BJ)": 11.49}}]}, "structures": {"about": "Positions in Å of the reacting groups and the atoms that hold them, with the vacuum along +z. The slab is periodic in its plane, so two bonded atoms may be printed a cell apart. The minima and saddles are r²SCAN+rVV10's.", "the path's start": "Si11 8.48 7.56 15.03; Si12 10.86 7.67 14.99; Si24 11.44 5.75 13.75; Si27 7.76 9.62 13.84; Si28 11.43 9.61 13.79; H159 11.41 7.65 16.38; B160 7.36 8.71 16.09; H161 6.17 8.63 16.00; H162 7.85 9.46 16.87", "the saddle": "Si11 8.59 7.48 14.97; Si12 10.92 7.67 15.17; Si24 11.46 5.79 13.81; Si27 7.73 9.67 13.81; Si28 11.42 9.56 13.82; H159 10.03 8.94 16.64; B160 7.68 8.90 15.79; H161 6.83 9.36 16.48; H162 9.24 9.26 16.58", "the path's end": "Si11 8.96 7.49 15.08; Si12 11.26 7.59 15.28; Si24 11.48 5.78 13.76; Si27 7.68 9.70 13.70; Si28 11.40 9.50 13.85; H159 9.80 9.47 18.05; B160 7.46 8.60 15.37; H161 6.51 8.74 16.06; H162 9.13 9.78 18.14"}, "notes_on_the_results": {"doubts": ["On this path the group's B atom doesn't bond to the site that has lost its H. So the path's reaction energy, and any reverse barrier, are those of a form that lies well above the lowest product."]}, "run_times": ["relaxations with the learned potential PET-MAD and D3(BJ) (162 atoms): 132 s on 8 vCPUs (AMD EPYC).", "search for the step's paths with the learned potential PET-MAD and D3(BJ) (162 atoms): 9,527 s on 16 vCPUs (AMD EPYC).", "r²SCAN+rVV10 relaxation in our DFT code, with the learned potential PET-MAD choosing the steps, 5 runs (160 to 162 atoms): 94 to 722 s each on 16 vCPUs (AMD EPYC, Intel Xeon).", "r²SCAN+rVV10 single point in our DFT code, with a search for lower electronic states, 9 runs (160 to 162 atoms): 121 to 581 s each on 16 vCPUs (AMD EPYC, Intel Xeon).", "r²SCAN+rVV10 search for saddles and their ends in our DFT code, with the learned potential PET-MAD choosing the steps (162 atoms): 1,570 s on 16 vCPUs (AMD EPYC).", "r²SCAN+rVV10 relaxation of a molecule in our DFT code, with the learned potential PET-MAD choosing the steps (2 atoms): 30 s on 8 vCPUs (Intel Xeon).", "r²SCAN+rVV10 single point of a molecule in our DFT code, with a search for lower electronic states (2 atoms): 16 s on 8 vCPUs (AMD EPYC).", "rev-vdW-DF2 single point of a molecule in our DFT code, with a search for lower electronic states (2 atoms): 24 s on 8 vCPUs (Intel Xeon).", "RPBE single point of a molecule in our DFT code, with a search for lower electronic states (2 atoms): 14 s on 8 vCPUs (Intel Xeon).", "HSE06-D3(BJ) single point of a molecule in our DFT code, with a search for lower electronic states (2 atoms): 29 s on 8 vCPUs (Intel Xeon).", "ωB97M-V single point of a molecule in our DFT code, with a search for lower electronic states (2 atoms): 34 s on 8 vCPUs (AMD EPYC).", "rev-vdW-DF2 single point in our DFT code, with a search for lower electronic states, 2 runs (160 to 162 atoms): 71 to 205 s each on 16 vCPUs (AMD EPYC, Intel Xeon).", "RPBE single point in our DFT code, with a search for lower electronic states, 2 runs (160 to 162 atoms): 62 to 76 s each on 16 vCPUs (AMD EPYC).", "HSE06-D3(BJ) single point in our DFT code, with a search for lower electronic states (162 atoms): 20 s on one H200.", "ωB97M-V single point in our DFT code, with a search for lower electronic states (162 atoms): 76 s on one H200.", "rev-vdW-DF2 single points on 3 structures in our DFT code, with a search for lower electronic states (162 atoms): 214 s on 16 vCPUs (AMD EPYC).", "RPBE single points on 3 structures in our DFT code, with a search for lower electronic states (162 atoms): 185 s on 16 vCPUs (AMD EPYC).", "HSE06-D3(BJ) single points on 3 structures in our DFT code, with a search for lower electronic states (162 atoms): 58 s on one H200.", "ωB97M-V single points on 3 structures in our DFT code, with a search for lower electronic states (162 atoms): 205 s on one H200.", "r²SCAN+rVV10 force constants by finite differences in our DFT code, 4 runs (160 to 162 atoms): 572 to 1,097 s each on 16 vCPUs (AMD EPYC, Intel Xeon).", "r²SCAN+rVV10 force constants by finite differences in our DFT code (2 atoms): 30 s on 8 vCPUs (AMD EPYC).", "search for the lowest product with the learned potential PET-MAD and D3(BJ) (162 atoms): 394 s on 16 vCPUs (AMD EPYC).", "HSE06-D3(BJ) single point in our DFT code, with a search for lower electronic states (160 atoms): 1,269 s on 16 vCPUs (Intel Xeon).", "a run of our DFT code that needed more memory (160 atoms): 4,553 s on 16 vCPUs (Intel Xeon).", "ωB97M-V single point in our DFT code, with a search for lower electronic states (160 atoms): 82 s on one H100."]}